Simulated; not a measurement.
{"formula": "CeAu4Zn2", "space_group": "I4/mmm", "property": "Bader charges", "method": {"name": "r²SCAN, with Bader's analysis of the density", "program": "our DFT code", "known_error": "In our tests on over 100 crystals, our DFT code's and VASP's mean charges of an element differed by 0.01 e in the median, and by about 0.3 e at most, in perchlorates, where our DFT code's match a calculation with all the electrons."}, "notes": ["A Bader charge is not an oxidation state: in a salt it's usually smaller, and in an alloy it also counts how the atoms share the space.", "Our own script averages the atoms' charges, and gives any maximum of the density on a bond between two like atoms of a non-metal or metalloid to those atoms.", "Electrons between the atoms, as in an electride, count as an atom's unless the density has a maximum there.", "The values leave out spin–orbit coupling.", "The remaining notes are on the crystal's structure and ground state.", "r²SCAN leaves the 4f electron of trivalent Ce at the Fermi level, which can make an insulator a metal. A partly filled 4f shell has several states in r²SCAN, and a calculation can end in one that is up to 0.1 eV per atom above the lowest.", "r²SCAN can give a metal moments that are too large, or that the real one lacks, and can choose the wrong order."], "structure": {"cell": {"a": 7.007, "c": 5.343}, "sites": [["Ce", "2a", 0, 0, 0], ["Au", "8h", 0.3017, 0.3017, 0], ["Zn", "4d", 0, 0.5, 0.25]], "relaxed_in": "r²SCAN", "starting_structure": "a calculated one from the Materials Project"}, "values": {"mean_charges_e": {"Ce": 1.68, "Au": -0.67, "Zn": 0.49}, "mean_basin_volumes_Å3": {"Ce": 19.1, "Au": 21.5, "Zn": 13.0}}, "ground_state": {"method": "r²SCAN", "program": "our DFT code", "energy_above_hull_meV_per_atom": 0, "magnetic_order": "antiferromagnetic"}, "run_times": {"this_property": ["Our DFT code, r²SCAN single point with Bader charges (14 atoms, 350 k-points, spin-polarised): 43 s on 16 vCPUs (AMD EPYC)."]}}